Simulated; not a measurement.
{"formula": "GdTi2O5", "space_group": "Pbam", "property": "lattice thermal conductivity", "of": {"temperature_K": 600}, "method": {"name": "the phonons' Boltzmann equation with three-phonon, four-phonon and isotope scattering but none by spins, and wave-like tunnelling between branches, on forces from r²SCAN+U", "program": "The DFT code, phono3py 4.13 and FourPhonon 1.3, with our own scripts for the force constants", "known_error": "Our test against measurement left out runs that failed such a check."}, "notes": ["The crystal is taken as perfectly ordered, and any mixing of its elements on one kind of site, as in a solid solution, would usually lower the conductivity, and greatly if their masses differ widely.", "An element's sites are numbered in the order in which the structure lists them.", "Wavevectors q are in the reciprocal axes of the conventional cell.", "The remaining notes are on the crystal's structure and ground state.", "In our tests on oxides, the gap in r²SCAN with a U missed measured ones by 0.5 eV on average, and was about as often too wide as too narrow.", "r²SCAN+U can choose the wrong magnetic order, or give one to a crystal that really has none."], "caution": "Some of these results are doubtful; see the notes after them.", "structure": {"cell": {"a": 7.611, "b": 8.592, "c": 5.857}, "sites": [["Gd", "4g", 0.1439, 0.331, 0], ["Ti", "4e", 0, 0, 0.2474], ["Ti", "4h", 0.1161, 0.6456, 0.5], ["O", "4f", 0, 0.5, 0.2822], ["O", "4g", 0.1732, 0.0593, 0], ["O", "4h", 0.1633, 0.087, 0.5], ["O", "8i", 0.1088, 0.7905, 0.2501]], "relaxed_in": "r²SCAN+U (U = 1.4 eV on Ti)", "starting_structure": "a guess, made by putting other elements into another crystal's structure, and relaxing or resizing it with learned potentials"}, "values": {"conductivity_W_per_m_K": null}, "ground_state": {"method": "r²SCAN+U", "program": "dft", "energy_above_hull_meV_per_atom": 0, "magnetic_order": "antiferromagnetic", "kind_of_order_is_decided_in_this_method": false}, "notes_on_the_results": {"notes": ["Those differ slightly, which adds to the error of any difference between the runs, and can by itself fail a check.", "The conductivity isn't settled, since the fitted force constants miss the cubic forces by 28.7%, where the limit is 25%. That is a failure of the fit, which in a magnet or a metal can come of the electrons changing their state as the atoms move.", "The solution itself came to 2.12 W/(m K), as a mean over directions. That and the figures below may be far off, and count as no values. The force constants were fitted to the forces in 46 randomly displaced supercells, with Born charges found by perturbation theory with PBEsol+U, on the crystal as relaxed in that, with a U of 4 eV on Ti.", "By direction, the solution came to 1.64 W/(m K) along a, 2.72 along b and 2.00 along c.", "The forces are those of the antiferromagnetic state that was calculated, at 0 K. Its spins or orbitals then have less symmetry than the crystal, so the fit averages the force constants over their domains, and misses the harmonic forces by 1.2%. Heat that the spins carry is left out, and so is their scattering of phonons. That scattering would lower the lattice's part, above all where the spins are disordered. In our test at 300 K, MnF₂, MnO and MnTe, and NiO and Fe₂O₃ with a U, came out at 0.7 to 1.4 times their measured conductivities, but Cr₂O₃ at 3.4 times.", "The heat capacity is 3.21 MJ/(m³ K). In displacements as large as classical thermal motion's, the cubic forces are 23% of the harmonic ones. The strongest bonds set that figure, which says little of a loosely held atom. Over all the modes, most of which carry little heat, the phonons' widths are on average 6.6% of their frequencies. Four-phonon collisions make 10% of the scattering of those that carry the heat.", "Half of the heat is carried by phonons below 59 cm⁻¹, and nine tenths below 352, in a spectrum that reaches 836 and whose widest gap runs from 727 to 778. Half is carried by free paths of over 10 nm, in modes that hold 0.45% of the heat capacity. Half is carried by phonons that are faster than 2.9 km/s, and half by those that live longer than 2.9 ps. These medians follow whichever modes still carry the heat, so more scattering can raise them.", "By frequency, in steps of 100 cm⁻¹ from zero, the shares of the heat are 68, 11, 9, 3, 3 and 3%, with 2% above 600. By branch, counted from the lowest at each wavevector, the first 6 carry 18, 27, 16, 6, 1 and 1%, and the other 90 together 32%.", "These are the 8 modes with the largest shares of the heat on this mesh of 175 wavevectors, each with its number of equivalent wavevectors, its frequency, speed and lifetime, and their joint share: branch 2 at q = (0, 1/5, 0), ×2, 28 cm⁻¹, 3.6 km/s, 24 ps, 5.3%; branch 2 at q = (0, 0, 1/7), ×2, 31 cm⁻¹, 3.6 km/s, 20 ps, 5.1%; branch 3 at q = (0, 0, 1/7), ×2, 53 cm⁻¹, 6.2 km/s, 6.8 ps, 4.9%; branch 3 at q = (0, 1/5, 0), ×2, 57 cm⁻¹, 6.7 km/s, 5.5 ps, 4.3%; branch 4 at q = (0, 1/5, 1/7), ×4, 75 cm⁻¹, 5.8 km/s, 3.1 ps, 3.2%; branch 2 at q = (0, 1/5, 1/7), ×4, 43 cm⁻¹, 3.6 km/s, 7.4 ps, 3.0%; branch 2 at q = (1/5, 0, 1/7), ×4, 41 cm⁻¹, 3.2 km/s, 7.2 ps, 2.5%; branch 1 at q = (1/5, 0, 1/7), ×4, 35 cm⁻¹, 2.7 km/s, 10 ps, 2.4%. The modes nearest Γ also stand for the longer waves that the mesh misses, so their shares, and those of the lowest frequencies, depend on the mesh.", "It would be 7% higher without four-phonon scattering, 1% higher with one isotope of each element, and the same by relaxation times, which treat every collision as resisting the flow. Tunnelling between modes gives 43% of it, or 0.91 W/(m K), which is left out of the shares of the heat above. Our own correction for the longest sound waves, which phono3py's mesh samples poorly, gives 11% of the conductivity. In grains of 100 nm, whose walls scatter every phonon, it is 1.92 W/(m K), or 91% as much. That includes 0.91 W/(m K) of tunnelling, which was calculated again with the walls' scattering added to the modes' widths. Of the heat in those grains, tunnelling aside, half is carried below 71 cm⁻¹ and nine tenths below 400, and the lowest three branches carry 54%. With tunnelling, the conductivity within such a grain is 1.53 W/(m K) along a, 2.49 along b and 1.74 along c. Tunnelling isn't calculated again for the mean values without four-phonon scattering and with one isotope of each element, but is held at 0.91 W/(m K).", "By the fitted force constants, the lowest optical mode at Γ is 73 cm⁻¹, moving the atoms mostly along a, with 48% of its kinetic energy on Gd, 36% on O (14% on O3 and 11% on O1) and 17% on Ti (12% on Ti1); and the lowest mode of the waves that double the cell, at q = (0, 1/2, 0), is 50 cm⁻¹, moving the atoms mostly along a, with 50% of its kinetic energy on Gd, 29% on O and 21% on Ti (13% on Ti1). A mode can be low because its atoms are heavy, so these shares needn't show which atom is held most loosely.", "At 600 K its phonons are strongly damped. Heat then also shifts their frequencies, which is left out, and can change the value by a third or more.", "A separate calculation of its harmonic spectrum, by frozen waves, found no imaginary mode at its own wavevectors.", "The remaining notes are on the crystal's structure and ground state.", "The magnetic order is undecided, since the lowest states are too close to rank with confidence."]}, "run_times": {"this_property": ["Drawing of randomly displaced supercells: 3 s on 4 vCPUs (AMD EPYC).", "r²SCAN+U single point, 48 runs (spin-polarised): from 93 s (128 atoms, 3 k-points) to 23 min (160 atoms, 9 k-points) on 16 vCPUs (AMD EPYC), summing to 4.2 h.", "r²SCAN+U single point (96 atoms, 6 k-points, spin-polarised): 1.8 min on 32 vCPUs (AMD EPYC).", "r²SCAN+U single point (160 atoms, 6 k-points, spin-polarised): 81 min on 16 vCPUs (AMD EPYC).", "PBEsol+U single point, 2 runs (32 atoms, 24 k-points, spin-polarised): 54 to 57 s each on 4 vCPUs (AMD EPYC).", "PBEsol+U single point (32 atoms, 112 k-points, spin-polarised): 55 s on 16 vCPUs (AMD EPYC).", "PBEsol+U search for the lowest filling of the orbitals (32 atoms, 8 k-points, spin-polarised, light settings): 4.3 min on 4 vCPUs (AMD EPYC).", "PBEsol+U relaxation (32 atoms, 24 k-points, spin-polarised, 6 steps): 34 s on 16 vCPUs (AMD EPYC).", "PBEsol+U single point with band energies, 2 runs (32 atoms, 112 k-points, spin-polarised): 99 s (bands at 77 k-points) and 1.7 min (bands at 21 k-points) on 16 vCPUs (AMD EPYC).", "PBEsol+U DFPT permittivity and Born charges with their ground state (32 atoms, 60 k-points, further k-points of its own for the field's response, spin-polarised): 12 min on 16 vCPUs (AMD EPYC).", "phono3py and FourPhonon, phonon Boltzmann transport with three-phonon scattering and randomly sampled four-phonon processes, after a fit of force constants to given forces (32 atoms, 175 three-phonon q-points): 8.5 min on 16 vCPUs (AMD EPYC).", "Together these used 97 vCPU-hours."]}}